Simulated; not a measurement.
{"formula": "Li2CdSiS4", "space_group": "Pmn2_1", "property": "surface energy and band edges", "of": {"face": "(1 1 0)", "termination": "Cd, with S at 0.11 Å beneath it as cut"}, "method": {"name": "r²SCAN on a slab, with HSE06 for the band edges that are marked so", "program": "dft", "known_error": "In our tests on ten faces, ionisation energies were on average 0.4 eV off in HSE06 and 0.8 in r²SCAN, and up to 1.1 and 1.7 too low (MgO), and seven faces' affinities 0.3 and 0.4 eV off on average, and up to 0.9 and 1.2; the surface energy is untested."}, "notes": ["The band edges are the crystal's own, and leave out the face's states in the gap.", "The cut breaks 6.2 Li–S (2.43 to 2.45 Å) and 3.1 Cd–S (2.57 Å) bonds per nm², for the two new faces together.", "The slab is bare and stoichiometric. A learned potential (PET-OMat) chose its cut and starting positions, from which r²SCAN relaxed it, with its middle held. A reconstruction may have been missed.", "The remaining notes are on the crystal's structure and ground state.", "The gap in r²SCAN is typically 20 to 30% too narrow, by our tests."], "structure": {"cell": {"a": 7.662, "b": 6.801, "c": 6.342}, "sites": [["Li", "4b", 0.2457, 0.1702, 0], ["Cd", "2a", 0, 0.3554, 0.4998], ["Si", "2a", 0, 0.6756, 1.0006], ["S", "2a", 0, 0.3761, 0.903], ["S", "2a", 0, 0.6947, 0.3361], ["S", "4b", 0.223, 0.8282, 0.8825]], "relaxed_in": "r²SCAN", "starting_structure": "a calculated one from the Open Quantum Materials Database", "slab": {"atoms": 64, "thickness_A": 20.3, "surface_cell": {"a": 6.34, "b": 10.25, "gamma": 90.0}}}, "values": {"surface_energy_J_per_m2": 0.35, "ionisation_energy_eV": 6.18, "electron_affinity_eV": 2.96, "ionisation_energy_hse06_eV": 6.63, "electron_affinity_hse06_eV": 2.76, "gap_at_face_eV": 3.05, "filled_surface_states_above_valence_top_eV": 0.17, "tensile_surface_stress_averaged_over_directions_N_per_m": 0.0, "outer_atoms_move_out_from_slab_middle_A": {"Cd": -0.62}}, "ground_state": {"method": "r²SCAN", "program": "dft", "energy_above_hull_meV_per_atom": 0, "magnetic_order": "none"}, "run_times": {"this_property": ["The learned potential PET-OMat, first guess at the structure, which DFT may not use (16 atoms): 10 s on 4 vCPUs (AMD EPYC).", "The learned potential PET-OMat, screening and relaxations of candidate slabs, 3 runs (at most 128 atoms): from 65 s (1 face) to 9.6 min (13 faces) on 16 vCPUs, summing to 12 min.", "r²SCAN relaxation in a fixed cell, 6 runs (cell with vacuum): from 11 s (32 atoms, 9 k-points, 5 steps) to 40 s (96 atoms, 3 k-points, 5 steps) on 16 vCPUs (AMD EPYC), summing to 2.2 min.", "r²SCAN single point, 6 runs: from 15 s (16 atoms, 40 k-points) to 36 s (32 atoms, 12 k-points, cell with vacuum) on 4 vCPUs (AMD EPYC), summing to 2.1 min.", "r²SCAN single point, 6 runs (cell with vacuum): from 12 s (48 atoms, 8 k-points) to 53 s (96 atoms, 8 k-points) on 16 vCPUs (AMD EPYC), summing to 2.4 min.", "r²SCAN single point with band energies, 3 runs (cell with vacuum): from 34 s (48 atoms, 12 k-points, bands at 16 k-points) to 2.5 min (96 atoms, 8 k-points, bands at 14 k-points) on 16 vCPUs, summing to 4.2 min.", "r²SCAN single point with band energies, 2 runs (16 atoms, bands at 1 k-point): 9 s (3×3×3 k-mesh) and 12 s (36 k-points) on 4 vCPUs (AMD EPYC).", "HSE06 single point with band energies (16 atoms, 3×3×3 k-mesh, bands at 2 k-points): 15 s on 16 vCPUs (AMD EPYC).", "HSE06 single point, 3 runs (cell with vacuum): from 24 s (32 atoms, 4 k-points) to 61 s (64 atoms, 2 k-points) on 16 vCPUs (AMD EPYC), summing to 2.4 min.", "Together these used 6.5 vCPU-hours.", "These runs were for 3 cuts of its faces together."]}}